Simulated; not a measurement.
{"formula": "La2Rh2AsPO2", "space_group": "P4mm", "property": "relaxed structure and formation energy", "method": {"name": "r²SCAN", "program": "dft", "known_error": "On compounds other than oxides and halides in our tests, it missed measured formation enthalpies by 0.06 eV per atom and volumes by 1.6% on average. Its competing phases and elements may have used one too. Put on one zero, their energies agreed within 0.13 meV per atom in nine of ten, but about one magnetic run in fifty ended in another state."}, "notes": ["A learned potential took the relaxation's first steps, and DFT finished it. No distortion of lower symmetry was looked for, except any that an order of spins or orbitals brings, so the crystal may be unstable against one.", "The hull is built from a list of measured and predicted phases of these elements, in the same method. Most of those were relaxed by a learned potential and then loosely by DFT, which in a few left the potential's cell as it was.", "In our tests the cohesive energies of 22 transition metals missed by 0.4 eV per atom on average, and a compound carries its elements' errors in proportion.", "The states at the Fermi level are averaged over about 0.1 eV.", "A label such as La1 counts that element's sites, in the structure's order.", "Our list of phases has no other structure of this formula, so none was compared."], "caution": "Some of these results are doubtful; see the notes after them.", "structure": {"cell": {"a": 4.08, "c": 8.586}, "sites": [["La", "1a", 0, 0, 0], ["La", "1b", 0.5, 0.5, 0.284], ["Rh", "2c", 0.5, 0, 0.6535], ["As", "1a", 0, 0, 0.4927], ["P", "1b", 0.5, 0.5, 0.785], ["O", "2c", 0.5, 0, 0.1424]], "relaxed_in": "r²SCAN", "before_relaxation": {"source": "a calculated one from the Open Quantum Materials Database", "space_group": "P4mm", "cell": {"a": 4.083, "c": 8.57}, "sites": [["La", "1a", 0, 0, 0], ["La", "1b", 0.5, 0.5, 0.2842], ["Rh", "2c", 0.5, 0, 0.6545], ["As", "1a", 0, 0, 0.4887], ["P", "1b", 0.5, 0.5, 0.7893], ["O", "2c", 0.5, 0, 0.1425]]}}, "values": {"formation_energy_eV_per_atom": -2.22, "energy_above_hull_meV_per_atom": 0, "cohesive_energy_eV_per_atom": 6.06, "band_gap_eV": 0.0, "states_at_fermi_level_per_eV_per_atom": 0.36, "unenhanced_sommerfeld_coefficient_mJ_per_K2_per_mol_of_atoms": 0.85, "density_g_per_cm3": 7.22, "volume_Å3_per_atom": 17.87, "magnetic_order": "ferromagnetic", "kind_of_order_is_decided_in_this_method": false, "net_moment_μB_per_formula_unit": 0.6, "dimensions_of_bonding": 3, "is_polar": true, "nearest_neighbours_Å": {"Rh–P": 2.33, "La–O": 2.37, "Rh–As": 2.46}, "neighbours": {"La1": "4 O at 2.38 Å and 4 P at 3.43 Å", "La2": "4 O at 2.37 Å and 4 As at 3.40 Å [LaO₄As₄ square antiprism]", "Rh": "2 P at 2.33 Å, 2 As at 2.46 Å and 4 Rh at 2.89 Å [RhP₂As₂ tetrahedron, angles 106 to 122°]", "As": "4 Rh at 2.46 Å and 4 La at 3.40 Å", "P": "4 Rh at 2.33 Å and 4 La at 3.43 Å", "O": "4 La (2 at 2.37 and 2 at 2.38 Å)"}, "shortest_distances_of_other_pairs_Å": {"La–Rh": 3.61, "La–La": 3.78}, "lowest_mixture_of_other_formulas": [{"formula": "LaRhAsO", "space_group": "P4/nmm", "share_of_atoms": 0.5, "formation_energy_eV_per_atom": -2.168, "structure_is_from": "Alexandria"}, {"formula": "LaRhPO", "space_group": "P4/nmm", "share_of_atoms": 0.5, "formation_energy_eV_per_atom": -2.265, "structure_is_from": "Alexandria"}], "energy_above_that_mixture_meV_per_atom": -4}, "notes_on_the_results": {"notes": ["Through its 4 P and 4 O, La1 shares faces with 4 La, edges with 4 La and 4 Rh, and corners with 4 La and 8 Rh. Through its 4 As and 4 O, La2 shares faces with 4 La, edges with 4 La and 4 Rh, and corners with 4 La and 8 Rh. Through its 2 As and 2 P, Rh shares edges with 4 La and 4 Rh, and corners with 8 La and 4 Rh (Rh–As/P–Rh 112 to 122°).", "The formation energy is relative to double hcp La, fcc Rh, black As (not its usual form), black P (measured enthalpies usually start from red P or else from white P, which lies higher) and O₂ molecules.", "The magnetic order is undecided, since the lowest states are too close to rank with confidence. DFT often gives a metal weak moments that the real one lacks, so this one's may not be real."]}, "run_times": {"relaxation_and_ground_state": ["The learned potential PET-MAD, first guess at the structure, which DFT may not use (8 atoms): 19 s on 4 vCPUs (Intel Xeon).", "r²SCAN single point, 10 runs (8 atoms): from 14 s (294 k-points, light settings) to 52 s (576 k-points, spin-polarised) on 4 vCPUs (AMD EPYC), summing to 4.9 min.", "r²SCAN single point, 7 runs (spin-polarised): from 13 s (16 atoms, 196 k-points, light settings) to 33 s (32 atoms, 100 k-points, light settings) on 16 vCPUs (AMD EPYC), summing to 2.4 min.", "r²SCAN relaxation (8 atoms, 294 k-points, spin-polarised, 7 steps): 20 s on 16 vCPUs (AMD EPYC).", "r²SCAN relaxation (8 atoms, 294 k-points, 6 steps): 32 s on 4 vCPUs (AMD EPYC).", "r²SCAN single point with band energies (8 atoms, 576 k-points, bands at 160 k-points, spin-polarised): 27 s on 16 vCPUs (AMD EPYC).", "Together these used 74 vCPU-minutes."]}}